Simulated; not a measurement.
{"formula": "Li4GeO4", "space_group": "Cmcm", "property": "point defect", "of": {"defect": "interstitial H"}, "method": {"name": "DD-RSH-CAM supercell at one k-point, with the atoms held where r²SCAN left them after a search in PBEsol, and corrected for its size", "program": "VASP 6.6.1, with our DFT code for the band gap and the permittivities, and pydefect 0.10.1 for the correction", "known_error": "Hydrogen's levels were 0.13 eV from measured ones on average in eight semiconductors, though in wide gaps it came out deep where a shallow state is also seen."}, "notes": ["Charges from +1 to −1 were calculated, in a supercell of 72 atoms whose images lie 9.5 Å apart. There, at one mean-value k-point, away from Γ, VASP relaxed twelve defect structures with PBEsol, and then, with r²SCAN, the best at each charge that the defect held. A relaxation stops, often at its first step in the second functional, once it is predicted to gain under 4 meV more in the first or 8 meV in the second, and that gain is counted. One that runs out of steps may have up to 50 meV left. The size correction (after Kumagai and Oba) uses a static permittivity of 6.5 to 7.4 by axis.", "Only its likeliest places were calculated, so a lower one may have been missed. Only the nearest neighbours are listed, so longer bonds may be left out.", "In our tests on nine oxides of Zn, Cd or main-group metals, DD-RSH-CAM's gap was always wider than the measured one, by 0.7 eV on average. So this gap may be too wide, and levels may lie nearer one edge or both than is given.", "The remaining notes are on the crystal's structure and ground state.", "The gap in r²SCAN is typically 20 to 30% too narrow, by our tests."], "caution": "The crystal's structure or ground state is in some doubt; see the notes after the results.", "structure": {"cell": {"a": 7.754, "b": 7.307, "c": 6.038}, "sites": [["Li", "8e", 0.1612, 0, 0], ["Li", "8g", 0.1474, 0.2721, 0.25], ["Ge", "4c", 0, 0.6601, 0.25], ["O", "8f", 0, 0.2042, 0.5067], ["O", "8g", 0.1951, 0.5366, 0.25]], "relaxed_in": "r²SCAN", "starting_structure": "a measured one from the Crystallography Open Database"}, "values": {"host_band_gap_eV": 8.66, "stable_charges": [1, -1], "transition_levels": [{"charges": "+1/-1", "above_valence_band_eV": 6.36, "below_conduction_band_eV": 2.3}]}, "ground_state": {"method": "r²SCAN", "program": "our DFT code", "energy_above_hull_meV_per_atom": 0, "magnetic_order": "none"}, "notes_on_the_results": {"notes": ["VASP then ran DD-RSH-CAM on three of the defect's structures and on the perfect cell, with the atoms held. Those are the states that were stable in r²SCAN or might become so, and the hybrid hasn't tested any other charge. The valence-band top is the perfect cell's highest level, moved by r²SCAN's step from its k-point to the true top, and the gap of 8.7 eV is DD-RSH-CAM's by our DFT code. DD-RSH-CAM's share of exact exchange falls from 100% at short range to 36% at long range, which is the inverse of the crystal's electronic permittivity, and is half way between at 0.3 Å.", "As the Fermi level rises through the gap, the defect's charge goes from +1 to −1. (+1/−1) lies 6.36 eV above the valence-band top and 2.30 eV below the conduction-band bottom. It takes more than one electron at once (negative U), and there the charge 0 lies 0.70 eV higher.", "Counting from the valence-band top, the study from r²SCAN's energies, in HSE06's gap of 6.2 eV, has (+1/−1) at 4.42 eV. That puts (+1/−1) 1.77 eV below HSE06's conduction-band bottom.", "At a charge of +1, it has 1 O at 1.05 Å. At a charge of −1, it has 2 Ge at 1.73 Å.", "The remaining notes are on the crystal's structure and ground state.", "Learned potentials relaxed some other structures of this formula and put them higher, and DFT didn't calculate them, so one may still be lower."]}, "run_times": {"this_property": ["Our DFT code, r²SCAN DFPT permittivity and Born charges with their ground state (18 atoms, 60 k-points, further k-points of its own for the field's response): 8 s on 16 vCPUs (AMD EPYC).", "Our DFT code, RPA@r²SCAN dielectric matrix at one q-point with its ground state (18 atoms, 4 k-points, 714 empty bands, 150 eV screening cutoff): 14 s on 16 vCPUs (AMD EPYC).", "Our DFT code, DD-RSH-CAM single point (18 atoms, 32 k-points): 26 s on 16 vCPUs (AMD EPYC).", "Our DFT code, r²SCAN single point (18 atoms, 60 k-points): 8 s on 4 vCPUs (Intel Xeon 6975P-C).", "Our DFT code, HSE06 single point (18 atoms, 32 k-points): 9 s on 16 vCPUs (AMD EPYC 9R45).", "Our DFT code, r²SCAN single point with band energies (18 atoms, 108 k-points, bands at 4 k-points): 9 s on 4 vCPUs (Intel Xeon 6975P-C).", "Our DFT code, r²SCAN DFPT Γ-point phonons, permittivity and Born charges with their ground state (18 atoms, 60 k-points, further k-points of its own for the field's response): 24 s on 16 vCPUs (AMD EPYC).", "pydefect, finite-size charge corrections, 14 runs: 2 to 3 s each on 4 vCPUs, summing to 33 s.", "Its runs, timed or not, include those on the perfect crystal, and the semilocal search for the defect's structures."]}}